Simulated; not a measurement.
{"formula": "Y4InTe3", "space_group": "Cmmm", "property": "Bader charges", "method": {"name": "r²SCAN+rVV10, with Bader's analysis of the density", "program": "our DFT code", "known_error": "In our tests on over 100 crystals, our DFT code's and VASP's mean charges of an element differed by 0.01 e in the median, and by about 0.3 e at most, in perchlorates, where our DFT code's match a calculation with all the electrons."}, "notes": ["Sites are numbered by element in the order of the structure's list, and are given only where an element's atoms differ by 0.05 e or more.", "A Bader charge is not an oxidation state: in a salt it's usually smaller, and in an alloy it also counts how the atoms share the space.", "Our own script averages the atoms' charges, and gives any maximum of the density on a bond between two like atoms of a non-metal or metalloid to those atoms.", "Electrons between the atoms, as in an electride, count as an atom's unless the density has a maximum there.", "The values leave out spin–orbit coupling."], "values": {"mean_charges_e": {"Y": 1.65, "In": -2.04, "Te": -1.51}, "charges_of_unlike_sites_e": {"Te1": -1.47, "Te2": -1.54}, "mean_basin_volumes_Å3": {"Y": 17.5, "In": 41.1, "Te": 41.3}}, "structure": {"cell": {"a": 8.8, "b": 12.348, "c": 4.325}, "sites": [["Y", "4g", 0.2607, 0, 0], ["Y", "4j", 0, 0.2583, 0.5], ["In", "2c", 0.5, 0, 0.5], ["Te", "2d", 0, 0, 0.5], ["Te", "4e", 0.25, 0.25, 0]], "relaxed_in": "r²SCAN+rVV10", "starting_structure": "a calculated one from the Alexandria database"}, "ground_state": {"method": "r²SCAN+rVV10", "program": "our DFT code", "energy_above_hull_meV_per_atom": 19, "magnetic_order": "none"}, "run_times": {"this_property": ["Our DFT code, r²SCAN+rVV10 single point with Bader charges (8 atoms, 384 k-points): 11 s on 16 vCPUs (AMD EPYC)."]}}